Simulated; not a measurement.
{"formula": "Ba2YInSe5", "space_group": "Cmc2_1", "property": "relaxed structure and ground state", "method": {"name": "BLYP", "program": "dft", "in_general": "The crystal is relaxed with density functional theory in a plane-wave PAW code, using BLYP, a GGA functional, with spin. DFT starts from a learned potential's guess (PET-MAD or PET-OMat) where that lies near the starting structure, and from the starting structure too where the guess goes far. A few collinear magnetic orders are tried wherever a moment survives, and the relaxation keeps the starting symmetry unless such an order lowers it. All this is at 0 K, for perfectly ordered crystals, without zero-point energy, spin–orbit coupling, a Hubbard U or long-range dispersion forces."}, "values": {"volume_Å3_per_atom": 32.99, "density_g_per_cm3": 4.88, "formation_energy_eV_per_atom": -1.708, "band_gap_eV": 1.13, "least_direct_gap_eV": 1.13, "magnetic_order": "none"}, "structure": {"cell": {"a": 4.377, "b": 19.651, "c": 13.81}, "sites": [["Ba", "4a", 0, 0.1178, 0], ["Ba", "4a", 0, 0.1321, 0.3629], ["Y", "4a", 0, 0.2109, 0.6565], ["In", "4a", 0, 0.4438, 0.2424], ["Se", "4a", 0, 0.0525, 0.6298], ["Se", "4a", 0, 0.29, 0.0184], ["Se", "4a", 0, 0.3117, 0.303], ["Se", "4a", 0, 0.3525, 0.6768], ["Se", "4a", 0, 0.4967, 0.9089]], "relaxed_in": "BLYP", "starting_structure": "a measured one from the Crystallography Open Database", "before_relaxation": {"space_group": "Cmc2_1", "cell": {"a": 4.252, "b": 18.74, "c": 13.271}, "sites": [["Ba", "4a", 0, 0.1171, 0], ["Ba", "4a", 0, 0.1325, 0.3682], ["Y", "4a", 0, 0.211, 0.6635], ["In", "4a", 0, 0.4481, 0.2447], ["Se", "4a", 0, 0.0502, 0.6319], ["Se", "4a", 0, 0.291, 0.0235], ["Se", "4a", 0, 0.313, 0.3119], ["Se", "4a", 0, 0.357, 0.6816], ["Se", "4a", 0, 0.4951, 0.9156]]}}, "measured": ["Measured at 153 K: a = 4.252 Å, b = 18.740 Å and c = 13.271 Å (Yin et al., Inorganic Chemistry, 2012; COD 4329518). The relaxed volume is 12.3% larger. In the measured cell, the relaxed fractional coordinates put every atom within 0.09 Å of its measured place."], "notes_on_the_results": {"notes": ["Relaxed Ba₂YInSe₅: space group Cmc2_1, 18 atoms in the primitive cell, 32.99 Å³ per atom, 4.88 g/cm³", "Neighbours: Ba1 has 8 Se at 3.33 to 3.80 Å. Ba2 has 8 Se at 3.39 to 4.00 Å. Y has 6 Se at 2.80 to 3.13 Å [YSe₆ octahedron, uneven bonds, angles 84 to 98°]. In has 4 Se (1 at 2.58, 2 at 2.69 and 1 at 2.73 Å) [InSe₄, with angles of 99, 102, 109 and 120°]. Se1 has 2 In at 2.69 Å (109° apart), 1 Y at 3.13 Å and 2 Ba at 3.80 and 4.00 Å. Se2 has 2 Y at 2.90 Å (98° apart) and 3 Ba (1 at 3.39 and 2 at 3.43 Å). Se3 has 1 In at 2.73 Å, 2 Y at 3.01 Å and 3 Ba (1 at 3.63 and 2 at 3.76 Å). Se4 has 1 Y at 2.80 Å and 4 Ba (2 at 3.33 and 2 at 3.39 Å). Se5 has 1 In at 2.58 Å and 4 Ba (2 at 3.40 and 2 at 3.47 Å). The shortest Y–In distance is 3.93 Å.", "Formation energy: −1.708 eV per atom, from bcc Ba (space group Im-3m), hcp Y (space group P6_3/mmc), tetragonal In (space group I4/mmm) and trigonal Se (space group P3_121).", "Magnetism: no moments survive from a start with parallel spins.", "Band gap (BLYP): 1.13 eV, direct, at Γ."]}, "run_times": {"this_calculation": ["BLYP single point, 2 runs (18 atoms): 45 s (80 k-points) and 55 s (20 k-points, spin-polarised) on 4 vCPUs (AMD EPYC).", "BLYP relaxation (18 atoms, 20 k-points, 8 steps): 47 s on 4 vCPUs (AMD EPYC).", "BLYP single point with band energies (18 atoms, 20 k-points, bands at 54 k-points): 27 s on 16 vCPUs (AMD EPYC).", "BLYP single point with band energies (18 atoms, 20 k-points, bands at 5 k-points): 42 s on 4 vCPUs (AMD EPYC).", "Together these used 20 vCPU-minutes."]}}